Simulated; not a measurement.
{"formula": "ZnSe", "space_group": "F-43m", "property": "relaxed structure and ground state", "method": {"name": "r²SCAN", "program": "VASP 6.6.1", "in_general": "The crystal is relaxed with density functional theory in VASP, a plane-wave PAW code, using r²SCAN, a meta-GGA functional, with spin. DFT starts from a learned potential's guess (PET-MAD or PET-OMat) where that lies near the starting structure, and from the starting structure too where the guess goes far. A few collinear magnetic orders are tried wherever a moment survives, and the relaxation keeps the starting symmetry unless such an order lowers it. All this is at 0 K, for perfectly ordered crystals, without zero-point energy, spin–orbit coupling, a Hubbard U or long-range dispersion forces. VASP gives the energies, forces and stresses, and our own optimiser moves the atoms and the cell, with the stress corrected for the finite cutoff."}, "values": {"volume_Å3_per_atom": 22.76, "density_g_per_cm3": 5.27, "formation_energy_eV_per_atom": -0.85, "cohesive_energy_eV_per_atom": 2.85, "band_gap_eV": 1.85, "least_direct_gap_eV": 1.85, "magnetic_order": "none"}, "structure": {"cell": {"a": 5.668}, "sites": [["Zn", "4a", 0, 0, 0], ["Se", "4c", 0.25, 0.25, 0.25]], "relaxed_in": "r²SCAN", "starting_structure": "a measured one from the Crystallography Open Database", "before_relaxation": {"space_group": "F-43m", "cell": {"a": 5.668}, "sites": [["Zn", "4a", 0, 0, 0], ["Se", "4c", 0.25, 0.25, 0.25]]}}, "measured": ["Measured at an unlisted temperature: a = 5.668 Å (Wyckoff, Crystal Structures, volume 1, 1963; COD 9008857). The relaxed volume is the same."], "notes_on_the_results": {"notes": ["Relaxed ZnSe: space group F-43m, 2 atoms in the primitive cell, 22.76 Å³ per atom, 5.27 g/cm³", "Neighbours: Zn has 4 Se at 2.45 Å [ZnSe₄ tetrahedron]. Se has 4 Zn at 2.45 Å.", "Formation energy: −0.850 eV per atom, from hcp Zn (space group P6_3/mmc) and trigonal Se (space group P3_121).", "Cohesive energy: 2.85 eV per atom, from free atoms. The elements' own are Zn 1.46, Se 2.53. These all leave out spin–orbit coupling, which usually lowers a free atom's energy more than a bound one's, and so would probably lower the crystal's cohesive energy by up to about 0.06 eV per atom.", "Magnetism: no moments survive from a start with parallel spins.", "Band gap (r²SCAN): 1.85 eV, direct, at Γ."]}, "run_times": {"this_calculation": ["VASP, r²SCAN single point, 2 runs (2 atoms): 18 s (5×5×5 k-mesh, spin-polarised, light settings) and 21 s (432 k-points) on 4 vCPUs (AMD EPYC).", "The learned potential PET-OMat, finite-difference Hessian to precondition DFT's relaxation (2 atoms): 11 s on 4 vCPUs (AMD EPYC).", "VASP, r²SCAN relaxation (2 atoms, 5×5×5 k-mesh, 3 steps): 43 s on 4 vCPUs (AMD EPYC).", "VASP, r²SCAN single point with band energies (2 atoms, 6×6×6 k-mesh, bands at 53 k-points): 32 s on 4 vCPUs (AMD EPYC).", "Together these used 8.3 vCPU-minutes."]}}